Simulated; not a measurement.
{"material": "amorphous As₁₇Se₈₃", "nominal_atomic_percent": {"As": 17.0, "Se": 83.0}, "how_its_cells_were_made": "A learned potential (a NEP) cooled 6 melts of about 100 atoms (starting temperature 1200 K) at 0.7 K/ps, under 0.3 GPa, and another, PET-MAD, annealed them. VASP, in r²SCAN+rVV10 without spin, then relaxed each glass's atoms and volume at 0 K. The melts were cooled under a load, which was chosen to bring six trial glasses near their measured densities. So fast a quench leaves more disorder than a real glass has, and the composition may really crystallise or unmix.", "cell": "Number 1 of 5. One cell's values scatter about the glass's.", "atoms_in_the_cell": {"As": 18, "Se": 86}, "structure": {"method": "A learned potential's quench, last relaxed in r²SCAN+rVV10 by our DFT code.", "cubic_cell_side_angstrom": 14.612, "positions_angstrom": {"As": [[5.81, 2.94, 0.69], [1.88, 10.85, 2.43], [9.48, 2.54, 5.32], [14.38, 12.71, 6.55], [6.05, 2.69, 11.85], [1.74, 3.03, 4.5], [5.05, 14.13, 1.2], [11.78, 14.27, 14.37], [10.75, 5.57, 6.41], [5.04, 12.0, 11.71], [2.52, 4.66, 8.07], [13.33, 8.74, 4.47], [2.48, 13.88, 10.5], [6.53, 6.0, 5.06], [13.97, 5.65, 10.03], [0.24, 1.29, 8.72], [5.87, 7.29, 1.68], [9.35, 6.2, 0.93]], "Se": [[6.83, 1.83, 2.76], [11.94, 11.7, 3.81], [10.42, 8.29, 0.23], [3.0, 10.53, 5.82], [3.76, 7.26, 0.5], [3.84, 1.52, 0.6], [7.19, 6.19, 14.55], [1.88, 4.44, 13.63], [0.42, 7.4, 1.78], [3.98, 13.77, 3.31], [8.41, 1.46, 9.84], [13.48, 4.18, 11.96], [0.07, 13.5, 8.82], [8.86, 0.95, 2.02], [0.81, 14.21, 13.8], [7.96, 10.8, 10.09], [12.87, 7.12, 2.73], [8.8, 4.21, 6.92], [12.0, 13.36, 10.64], [3.98, 10.59, 1.28], [10.73, 5.26, 13.78], [4.01, 11.36, 9.54], [1.72, 5.48, 10.19], [3.62, 12.5, 14.6], [10.51, 13.46, 12.42], [11.39, 11.34, 1.49], [11.88, 2.24, 5.9], [13.78, 7.79, 11.17], [13.19, 12.4, 0.43], [8.32, 7.38, 4.15], [10.37, 2.92, 13.86], [10.13, 7.56, 7.63], [0.38, 9.61, 0.96], [0.18, 5.62, 5.67], [2.26, 6.4, 6.43], [10.19, 5.98, 4.06], [2.09, 9.13, 4.11], [11.16, 9.74, 4.81], [1.99, 12.63, 5.55], [9.73, 13.55, 5.41], [4.24, 7.48, 11.76], [13.37, 7.33, 6.49], [14.45, 14.4, 3.35], [12.53, 11.01, 10.52], [7.2, 9.82, 13.83], [5.32, 8.03, 5.51], [4.76, 4.33, 12.94], [6.81, 2.47, 8.34], [10.18, 2.86, 1.67], [4.05, 14.6, 7.38], [13.54, 0.9, 13.28], [1.02, 12.63, 12.08], [8.59, 11.74, 6.29], [12.53, 0.96, 2.82], [6.58, 11.11, 3.71], [1.16, 2.56, 2.09], [1.62, 1.51, 10.72], [9.42, 3.37, 10.76], [13.55, 3.12, 2.12], [12.3, 3.42, 7.9], [5.18, 12.61, 7.94], [6.78, 9.12, 7.07], [3.95, 2.77, 4.79], [7.87, 7.47, 8.34], [2.68, 9.25, 11.95], [4.32, 14.3, 12.04], [12.27, 10.49, 8.25], [5.21, 5.46, 3.11], [7.13, 1.62, 13.77], [5.91, 13.21, 4.5], [7.49, 4.57, 11.44], [9.51, 11.57, 8.57], [14.48, 10.44, 7.31], [2.77, 5.11, 1.07], [12.67, 1.85, 9.61], [4.69, 1.66, 8.94], [8.31, 0.66, 6.32], [7.15, 12.84, 11.03], [0.99, 9.01, 10.35], [4.76, 5.27, 8.8], [7.58, 11.97, 0.08], [4.74, 7.53, 9.42], [8.37, 11.64, 2.28], [9.24, 9.05, 12.97], [14.23, 5.39, 13.8], [0.6, 0.86, 5.32]]}}, "density": {"method": "The volume that VASP's r²SCAN+rVV10 gave after the learned potential's quench.", "known_error": "It was about 4% under the measured density in 32 chalcogenide glasses and films.", "g_per_cm3": 4.33}, "thermal_conductivity": {"method": "Calculated by the harmonic theory of Allen and Feldman, in r²SCAN+rVV10 without spin, by our plane-wave PAW DFT code. That relaxed the cell's atoms again at its volume, to 0.003 eV/Å, and found its force constants by perturbation theory, at 300 eV and Γ. They were interpolated to 4×4×4 wavevectors. The long-ranged forces of the Born charges are left out in this cell, where the filled and empty levels at that k-point, which may be a defect's, lie within 0.5 eV, and the levels there are smeared by 0.05 eV. A mode's diffusivity sums its couplings to the others by the heat flux, and we gave that sum's delta function a Gaussian's standard deviation of 0.34 meV, which is four spacings of the lower half of the modes. The modes have Bose–Einstein statistics, and the structure is frozen at every temperature. Anharmonicity, the long free paths of sound waves, any electrons' heat and a film's interfaces are left out.", "known_error": "It usually reads low, and it failed its check on changes. For about 35 chalcogenide glasses and films at room temperature, it gave a median of about 0.75 of the measured value, and 0.6 to 1.15 for eight in ten. Most bulk selenides read about 0.7, as did Ge₂Sb₂Te₅, the best-measured film, while one laboratory's films and two Te-rich glasses mostly read high. It followed the changes among bulk Ge–Ga–Se glasses, but among like tellurides it did worse than assuming none. Other temperatures are unchecked, and many such glasses soften or crystallise below 600 K.", "at_300_k_w_per_m_k": 0.139, "along_x_y_and_z_at_300_k_w_per_m_k": [0.145, 0.131, 0.142], "by_temperature_w_per_m_k": {"100 K": 0.128, "150 K": 0.134, "200 K": 0.137, "250 K": 0.139, "300 K": 0.139, "400 K": 0.14, "500 K": 0.141, "600 K": 0.141}}, "notes_on_the_results": {"remarks": ["One melt gave no relaxation. The relaxation stalled."]}, "run_times": ["r²SCAN+rVV10 relaxation, perturbation theory and Allen–Feldman sums in our DFT code (104 atoms): 1,365 s on 16 vCPUs (AMD EPYC)."]}